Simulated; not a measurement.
{"formula": "TiNiPd6", "space_group": "P4/mmm", "property": "plasma frequency and Fermi velocity", "method": {"name": "r²SCAN", "program": "The DFT code and BoltzTraP2 26.3.1", "known_error": "In our tests on 28 metals, its plasma frequencies missed the measured ones by 13% in the median and were mostly too high, most of all in the magnets Fe and FeSn, at 1.7 and 2.6 times the measured."}, "notes": ["BoltzTraP2 interpolated the bands from 10863 irreducible k-points. The sums over the Fermi surface are at 300 K, without spin–orbit coupling. The plasma frequency is Drude's, unscreened. All electrons are taken to have one mean free path λ, which isn't calculated. Correlations that make electrons heavier are left out.", "These are the figures of the magnetic order that is given, and can change much with that order.", "The remaining notes are on the crystal's structure and ground state.", "A non-collinear magnetic order, of which none was calculated, may be lower.", "r²SCAN can give a metal moments that are too large, or that the real one lacks, and can choose the wrong order."], "values": {"plasma_frequency_eV": 3.18, "rms_fermi_velocity_1e5_m_per_s": 2.89, "resistivity_times_mean_free_path_1e-16_ohm_m2": 16.5, "lowest_plasma_frequency_eV": 2.88, "highest_plasma_frequency_eV": 3.71, "resistivity_times_mean_free_path_along_best_axis_1e-16_ohm_m2": 12.4, "resistivity_times_mean_free_path_along_worst_axis_1e-16_ohm_m2": 19.9}, "structure": {"cell": {"a": 5.478, "c": 3.858}, "sites": [["Ti", "1a", 0, 0, 0], ["Ni", "1c", 0.5, 0.5, 0], ["Pd", "2f", 0, 0.5, 0], ["Pd", "4k", 0.2497, 0.2497, 0.5]], "relaxed_in": "r²SCAN", "starting_structure": "a calculated one from the Alexandria database"}, "ground_state": {"method": "r²SCAN", "program": "dft", "energy_above_hull_meV_per_atom": 42, "magnetic_order": "antiferromagnetic"}, "notes_on_the_results": {"notes": ["The plasma frequency is 2.88 eV in the ab plane and 3.71 along c, with a root mean square of 3.18. On their own k-mesh, these sums have 0.67 states per eV and atom at the Fermi level.", "The resistivity times λ is 19.9 × 10⁻¹⁶ Ω m² in the ab plane and 12.4 along c, with a harmonic mean of 16.5."]}, "run_times": {"this_property": ["r²SCAN single point with band energies, 70 runs (16 atoms, 400 k-points, spin-polarised): from 33 s (bands at 42 k-points) to 1.8 min (bands at 310 k-points) on 16 vCPUs (AMD EPYC), summing to 85 min.", "BoltzTraP2, band interpolation and Boltzmann transport, 5 runs (16 atoms, 18 bands): from 4 s (42 irreducible k-points) to 20 s (1,485 irreducible k-points) on 4 vCPUs (Intel Xeon), summing to 39 s.", "BoltzTraP2, band interpolation and Boltzmann transport, 2 runs (16 atoms, 18 bands): 2.5 min (3,978 irreducible k-points) and 9.9 min (10,863 irreducible k-points) on 32 vCPUs.", "Together these used 29 vCPU-hours."]}}